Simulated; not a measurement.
{"formula": "AgCuF3", "space_group": "P-1", "property": "pair of antisites", "of": {"defect": "Ag and Cu on each other's sites", "charge": 0}, "method": {"name": "r²SCAN supercell, relaxed in a fixed cell", "program": "dft", "known_error": "It wasn't checked against measurement; in our tests larger cells changed it by up to 0.52 eV, and may change it by more where the two atoms aren't neighbours or leave their sites."}, "notes": ["Two nearby atoms of unlike elements, from among Ag and Cu, were exchanged in an antiferromagnetic supercell of 80 atoms that repeats every 11.0 Å, and all atoms were relaxed in the fixed cell.", "Only the neutral defect was calculated, though in a crystal with a gap a charged one may cost less.", "An element's sites are numbered in the order in which the structure lists them.", "The remaining notes are on the crystal's structure and ground state.", "r²SCAN can choose the wrong magnetic order, or give one to a crystal that really has none."], "caution": "The crystal's structure or ground state is in some doubt; see the notes after the results.", "values": {"energy_to_exchange_two_nearby_atoms_eV": 1.2}, "structure": {"cell": {"a": 5.555, "b": 5.553, "c": 8.08, "alpha": 89.14, "beta": 89.39, "gamma": 85.64}, "sites": [["Ag", "2i", 0.0338, 0.503, 0.2502], ["Ag", "2i", 0.4649, 0.0121, 0.7503], ["Cu", "1a", 0, 0, 0], ["Cu", "1b", 0, 0, 0.5], ["Cu", "1e", 0.5, 0.5, 0], ["Cu", "1h", 0.5, 0.5, 0.5], ["F", "2i", 0.0268, 0.9228, 0.7276], ["F", "2i", 0.1866, 0.2673, 0.9648], ["F", "2i", 0.2336, 0.3127, 0.5354], ["F", "2i", 0.2858, 0.7868, 0.4514], ["F", "2i", 0.2922, 0.7917, 0.0443], ["F", "2i", 0.4946, 0.4202, 0.2278]], "relaxed_in": "r²SCAN", "starting_structure": "a calculated one from the Materials Project"}, "ground_state": {"method": "r²SCAN", "program": "dft", "energy_above_hull_meV_per_atom": 0, "magnetic_order": "antiferromagnetic"}, "notes_on_the_results": {"notes": ["The cheapest pair is Ag1–Cu1 (3.39 Å), whose exchange takes 1.20 eV.", "The mean distance to the atoms that were nearest to each site goes from 2.47 to 2.01 Å with Cu on Ag1's site (4 F, which end at 1.84 to 2.19 Å) and from 1.92 to 2.35 Å with Ag on Cu1's site (4 F, which end at 2.23 to 2.58 Å). The distances that shorten by 0.4 Å or more, to under 3.6 Å, are 1 Cu–F from 2.43 to 1.84 Å, 1 Cu–F from 2.73 to 1.94 Å, 1 Cu–F from 2.45 to 1.98 Å, 1 Cu–F from 2.57 to 2.02 Å, 1 Ag–Cu from 4.07 to 3.59 Å, 1 Ag–F from 4.19 to 3.60 Å and 8 more, which may include new bonds. In all, 2 F move by 0.6 to 1.2 Å.", "The exchanged atoms' moments: Cu −0.7 μB, against −0.7 on its own site. Each is counted in a sphere whose size follows the atom's shortest bond, so part of a change can come from that. The crystal's gap in r²SCAN is 1.34 eV, and the swap leaves 1.0 empty states in it, about 1.0 eV above the valence band. Further empty levels lie down to about 0.1 eV under the conduction band, and its filled levels lie up to about 0.3 eV above the valence band.", "A learned potential (PET-OMat) gave DFT its first guesses, and found no other low minimum by pushing the atoms around this pair, leaving aside any in which it goes back. Also relaxed: Ag1–Cu3 (3.27 Å) from its first guess, 0.02 eV higher; Ag1–Cu4 (3.57 Å), 0.03 eV higher; Ag1–Cu1 (3.49 Å) from its first guess, 0.03 eV higher; Ag2–Cu3 (3.46 Å), 0.04 eV higher; Ag1–Cu4 (3.30 Å) from a pushed guess, 0.10 eV higher; Ag2–Cu4 (3.37 Å) from its first guess, 0.15 eV higher; Ag2–Cu1 (3.26 Å), 0.15 eV higher; Ag2–Cu2 (3.30 Å) from its first guess, 0.16 eV higher; Ag2–Cu2 (3.57 Å), 0.17 eV higher; Ag1–Cu4 (3.30 Å) from its first guess, 0.19 eV higher; Ag2–Cu3 (3.42 Å) from its first guess, 0.21 eV higher; Ag1–Cu3 (3.27 Å) from a pushed guess, 0.27 eV higher; and 11 more.", "The remaining notes are on the crystal's structure and ground state.", "Without a U, the gap in r²SCAN of a compound with moments on an open d shell can be several times too narrow."]}, "run_times": {"this_property": ["The learned potential PET-OMat, relaxations of a supercell with an antisite pair (80 atoms, 15 defect positions): 3.1 min on 16 vCPUs (AMD EPYC).", "r²SCAN relaxation in a fixed cell, 26 runs (80 atoms, 8 k-points, spin-polarised): from 86 s (6 steps) to 4.4 min (12 steps) on 16 vCPUs (AMD EPYC), summing to 61 min.", "r²SCAN single point, 84 runs (spin-polarised): from 17 s (40 atoms, 16 k-points) to 3.2 min (80 atoms, 3×3×3 k-mesh) on 16 vCPUs (AMD EPYC), summing to 83 min.", "Together these used 39 vCPU-hours.", "Its runs, timed or not, include those on the perfect crystal."]}}